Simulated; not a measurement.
{"formula": "NbFeSb", "space_group": "F-43m", "property": "dielectric response", "method": {"name": "r²SCAN perturbation theory, at 0 K", "program": "dft", "known_error": "In our tests against measurements, in r²SCAN, electronic permittivities over 5, in transition metals' compounds, were typically 16% too high (12 crystals), and static ones over 40 were from 6 to 130% too high, the largest worst (8, mostly measured at room temperature)."}, "notes": ["In our tests on crystals that have gaps under 1.5 eV and no Pb or Bi, the electronic permittivity was up to 40% off.", "The indices and the reflectance, at normal incidence, hold well below the gap and above the vibrations, and the polarisability is by Clausius and Mossotti's relation.", "The listed frequencies are harmonic, at Γ and transverse, with each degenerate set given once. Stability away from Γ wasn't calculated.", "The static permittivity is for a cell that keeps its shape, so it leaves out any part from a piezoelectric strain.", "The values leave out spin–orbit coupling."], "caution": "Some of these results are doubtful; see the notes after them.", "structure": {"cell": {"a": 5.925}, "sites": [["Nb", "4a", 0, 0, 0], ["Fe", "4c", 0.25, 0.25, 0.25], ["Sb", "4b", 0.5, 0.5, 0.5]], "relaxed_in": "r²SCAN", "starting_structure": "a calculated one from the Materials Project"}, "values": {"static_permittivity": 40.9, "electronic_permittivity": 22.0, "ionic_permittivity": 18.8, "refractive_index": 4.69, "principal_refractive_indices": [4.694, 4.694, 4.694], "birefringence": 0.0, "reflectance_below_the_gap": 0.421, "electronic_polarisability_Å3_per_formula_unit": 10.9, "static_permittivity_tensor": [[40.9, 0, 0], [0, 40.9, 0], [0, 0, 40.9]], "electronic_permittivity_tensor": [[22.0, 0, 0], [0, 22.0, 0], [0, 0, 22.0]], "born_charges_e": [{"site": "Nb", "mean": 5.0}, {"site": "Fe", "mean": -7.6}, {"site": "Sb", "mean": 2.61}], "infrared_active_frequencies_cm-1": [209, 266], "permittivity_that_each_adds": [1.53, 17.3], "other_optical_frequencies_cm-1": [], "highest_polar_longitudinal_frequency_cm-1": 358}, "ground_state": {"method": "r²SCAN", "program": "dft", "energy_above_hull_meV_per_atom": 0, "magnetic_order": "none"}, "notes_on_the_results": {"notes": ["The k-mesh may be coarse for the vibrations. It wasn't refined further, since a small error in their forces would change the static permittivity by under 4%.", "The least direct gap is only 1.39 eV in r²SCAN, whose gaps are usually too narrow, so the electronic permittivity and the figures that follow from it may be too large. In our tests r²SCAN's ε∞ was 7% above measurement in GaAs, but 29% in Cu₂O, whose band edge has d states.", "Of the 18.8 that the ions add to the mean permittivity, 17.3 comes from the vibration at 266 cm⁻¹ (kinetic energy 79% Fe and 13% Sb) and 1.53 from that at 209 cm⁻¹ (58% Nb and 42% Sb). The polar vibrations' mean frequency, weighted by what each adds and taken over inverse squares, is 259 cm⁻¹.", "The lowest optical vibration's kinetic energy is 58% Nb and 42% Sb, and the highest one's 79% Fe and 13% Sb.", "The remaining notes are on the crystal's structure and ground state.", "Without spin–orbit coupling, a narrow gap in r²SCAN of a compound of Sb, Te, Hg or Tl can be too wide as well as too narrow."]}, "run_times": {"this_property": ["r²SCAN DFPT Γ-point phonons, permittivity and Born charges with their ground state (3 atoms, 432 k-points, 432-point k-mesh for the density and further k-points of its own for the field's response): 15 s on 4 vCPUs (AMD EPYC)."]}}